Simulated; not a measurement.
{"property": "migration barrier of a dopant or an impurity", "host": "Pt", "host_structure": "fcc", "guest": "Co", "defect": "Co on a site of Pt, paired with a vacancy of Pt", "definition": "The highest point of the lowest path that was found on which the guest can travel without end in at least one direction, counted from the defect's lowest form (a form is a relaxed local minimum). As for diffusion in equilibrium, the path needn't pass through that form, though a guest that starts there has to get out of it first. Only paths on which the vacancy stays within 4.0 Å of the guest's site count, so the path has any way that the vacancy needs round the guest as well as their exchange. It leaves out the energy to form the vacancy.", "method": "Plane-wave PAW DFT in our DFT code, on the host's r²SCAN lattice, with the supercell fixed and all atoms free. Forms were relaxed from many starts and joined by climbing-image elastic bands, in r²SCAN at 420 eV, in 108 sites with 2×2×2 k-points. In all it took 9 relaxations and 9 bands in r²SCAN. r²SCAN's barrier is from single points on the deciding structures, at 520 eV with 4×4×4 k-points. The moments were free, from one start in which none was reversed. There is no zero-point, thermal, spin–orbit or added dispersion term.", "known_errors": "r²SCAN missed 10 measured activation energies of solutes in Cu and Al by 0.23 eV on average (at worst 0.56 too low). No other host was checked. The search can miss a lower form or path. A second one, with other random starts and twice the effort, moved 3 of 97 barriers by over 0.1 eV. VASP, on the same structures, came within 0.02 eV of 18 r²SCAN barriers of closed-shell defects in hosts with a gap, on average, and 0.11 at worst.", "doubts": ["Some of these results are doubtful; see the notes after them."], "migration_barrier_eV": {"r2SCAN": 1.25}, "r2SCAN_barrier_is_for_travel": "in all three dimensions", "highest_hop_in_which_the_guest_moves": {"top_over_the_lowest_form_eV": {"r2SCAN": 0.99}, "top_over_its_own_lower_end_in_r2SCAN_as_relaxed_eV": 0.84}, "diffusion_by_thermal_vacancies": {"about": "The activation energy is the formation energy, less the binding (positive if they attract), plus the migration barrier, all in r²SCAN.", "r2SCAN_vacancy_formation_eV": 0.58, "r2SCAN_binding_of_the_lowest_pair_eV": 0.02, "r2SCAN_activation_energy_eV": 1.81}, "directions": {"about": "These are r²SCAN's as relaxed, and those by extent count from form A. Directions and planes are in the conventional cell, and stand for their equivalents, which together may span more dimensions than one path does. All but the lowest had a lighter search, and so are upper bounds.", "r2SCAN_barriers_by_extent_of_travel_eV": {"in all three dimensions": 1.35}}, "path": {"about": "Structures and energies here are r²SCAN's as relaxed, before the final single points, and energies count from form A. A letter stands for all of a form's copies by symmetry, and a hop may be taken either way. Up to five of the lowest forms are listed, with those on the path. Other atoms than those named may lie well off their sites.", "forms": {"A": {"r2SCAN_energy_eV": 0.0, "is": "Co on a site of Pt, with a site of Pt empty 3.9 Å from its own. Nearest to the guest are 12 Pt at 2.72 to 2.75 Å."}, "B": {"r2SCAN_energy_eV": 0.11, "is": "Co on a site of Pt, with a site of Pt empty 2.8 Å from its own. Nearest to the guest are 11 Pt at 2.69 to 2.77 Å."}}, "hops": [{"hop": 1, "between": ["B", "B"], "largest_moves": "Pt by 2.6 Å", "r2SCAN_energies_along_it_eV": [0.11, 0.4, 1.07, 1.35, 1.13, 0.38, 0.11], "is_the_highest": true}, {"hop": 2, "between": ["B", "B"], "largest_moves": "Co by 2.7 Å", "r2SCAN_energies_along_it_eV": [0.11, 0.36, 0.81, 0.96, 0.81, 0.36, 0.11]}], "a_sequence_of_hops_that_repeats": [1, 2], "at_the_highest_saddle": "Nearest to the guest are 1 Pt at 2.42 Å and 10 Pt at 2.62 to 2.85 Å.", "r2SCAN_top_of_the_lowest_path_found_that_passes_through_A_as_relaxed_eV": 1.51}, "r2SCAN_as_relaxed_by_sites_in_the_supercell_eV": {"108": 1.35}, "structures": {"about": "The cells are the host's r²SCAN ones. The atoms are those within 4.5 Å of the guest, in Å from it, as r²SCAN relaxed them. The saddle needn't lie beside the lowest form.", "space_group": "Fm-3m (225)", "conventional_cell_ang": [[3.94, 0.0, 0.0], [0.0, 3.94, 0.0], [0.0, 0.0, 3.94]], "supercell_ang": [[0.0, 0.0, 11.82], [11.82, 0.0, 0.0], [0.0, 11.82, 0.0]], "lowest_form": ["Co 0.00 0.00 0.00", "Pt 0.00 1.93 1.92", "Pt 0.00 -1.93 -1.93", "Pt 0.00 -1.93 1.93", "Pt 0.00 1.93 -1.93", "Pt -1.97 -1.89 0.00", "Pt -1.97 0.00 1.89", "Pt -1.97 1.89 0.00", "Pt -1.97 0.00 -1.89", "Pt 1.95 0.00 -1.94", "Pt 1.95 -1.94 0.00", "Pt 1.95 1.94 0.00", "Pt 1.95 0.00 1.94", "Pt 0.02 -3.95 0.00", "Pt 0.02 0.00 3.95", "Pt 0.02 0.00 -3.95", "Pt 0.02 3.95 0.00", "Pt 3.97 0.00 0.00"], "highest_saddle": ["Co 0.00 0.00 0.00", "Pt 0.89 2.07 0.89", "Pt -1.94 -1.76 0.04", "Pt 0.04 -1.76 -1.94", "Pt 0.03 -1.78 1.99", "Pt 1.99 -1.78 0.03", "Pt -1.88 0.22 -1.88", "Pt -1.84 0.22 1.97", "Pt 1.97 0.22 -1.84", "Pt 0.11 2.15 -1.80", "Pt -1.80 2.15 0.11", "Pt 2.02 0.10 2.02", "Pt 0.02 -3.74 0.02", "Pt 0.05 0.21 -3.89", "Pt -3.89 0.21 0.05", "Pt 0.05 0.22 3.91", "Pt 3.91 0.22 0.05", "Pt 0.01 4.29 0.01"]}, "notes_on_the_results": {"doubts": ["In r²SCAN the guest polarises the host, so that the supercell has 24 Bohr magnetons at the lowest form, and 20 at the saddle. The barrier is between those two states.", "The program warned of saddle_point at the lowest form or on the highest hop, so an electronic state may not be the lowest."]}, "warnings_in_any_run_including_those_set_aside": {"cutoff_below_recommended": "The cutoff of 420 eV is below the recommended 500 eV.", "changed_orbitals": "An atom's p, d or f electrons moved to other orbitals or atoms between two SCF runs.", "neb_electronic_states": "The barrier may be based on energies from two different electronic states.", "saddle_point": "The electronic state is probably a saddle point of the energy."}, "run_times": ["a stretch of the search, which is many r²SCAN relaxations and elastic bands, in our DFT code, 3 runs (107 atoms): 3,292 to 7,491 s each on 32 vCPUs (AMD EPYC).", "r²SCAN single point, at the higher cutoff and on the finer mesh, in our DFT code, 5 runs (107 atoms): 656 to 1,018 s each on 16 vCPUs (AMD EPYC).", "r²SCAN single point, at the higher cutoff and on the finer mesh, in our DFT code, 10 runs (107 atoms): 1,279 to 2,447 s each on 32 vCPUs (AMD EPYC, Intel Xeon).", "r²SCAN relaxation and single point of a cell without the pair, in our DFT code, 3 runs (107 to 108 atoms): 673 to 1,271 s each on 16 vCPUs (AMD EPYC).", "r²SCAN relaxation and single point of a cell without the pair, in our DFT code, 2 runs (108 atoms): 1,494 to 1,614 s each on 32 vCPUs (AMD EPYC, Intel Xeon)."]}